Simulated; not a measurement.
{"formula": "GaTe", "space_group": "C2/m", "property": "dielectric response", "method": {"name": "r²SCAN perturbation theory for the field, and r²SCAN+rVV10 finite displacements for the vibrations, at 0 K", "program": "dft", "known_error": "In our tests against measurements, in r²SCAN, electronic permittivities of main-group and closed-shell compounds were typically 4% too high (65 crystals), and static ones under 20 were 4% off (85, mostly measured at room temperature)."}, "notes": ["In our tests on crystals that have gaps under 1.5 eV and no Pb or Bi, the electronic permittivity was up to 40% off.", "The indices and the reflectance, at normal incidence, hold well below the gap and above the vibrations, and the polarisability is by Clausius and Mossotti's relation. A single permittivity is a mean over directions, and the single index and the reflectance follow from the mean electronic permittivity. The principal indices are listed lowest first, and the birefringence is their spread.", "Tensors have x along a and y in the plane of a and b, and a Born tensor is that of the atom at its site's listed position, with a row for each direction of the field. An element's sites are numbered in the structure's order.", "The listed frequencies are harmonic, at Γ and transverse, with each degenerate set given once. Stability away from Γ wasn't calculated.", "The values leave out spin–orbit coupling.", "The remaining notes are on the crystal's structure and ground state.", "The gap in r²SCAN+rVV10 is typically 20 to 30% too narrow, by our tests."], "values": {"static_permittivity": 10.7, "electronic_permittivity": 8.66, "ionic_permittivity": 2.06, "refractive_index": 2.94, "principal_refractive_indices": [2.705, 3.045, 3.064], "birefringence": 0.359, "reflectance_below_the_gap": 0.243, "electronic_polarisability_Å3_per_formula_unit": 10.4, "static_permittivity_tensor": [[8.78, 0, 1.97], [0, 12.2, 0], [1.97, 0, 11.1]], "electronic_permittivity_tensor": [[7.83, 0, 0.86], [0, 9.39, 0], [0.86, 0, 8.76]], "born_charges_e": [{"site": "Ga1", "mean": 1.7, "tensor": [[1.18, 0, 0.45], [0, 2.11, 0], [0.5, 0, 1.8]]}, {"site": "Ga2", "mean": 1.71, "tensor": [[1.24, 0, 0.62], [0, 2.33, 0], [0.79, 0, 1.56]]}, {"site": "Ga3", "mean": 1.68, "tensor": [[0.82, 0, 0.56], [0, 2.18, 0], [0.29, 0, 2.04]]}, {"site": "Te1", "mean": -1.71, "tensor": [[-0.96, 0, -0.65], [0, -2.24, 0], [-0.09, 0, -1.93]]}, {"site": "Te2", "mean": -1.6, "tensor": [[-0.94, 0, -0.5], [0, -2.24, 0], [-0.45, 0, -1.62]]}, {"site": "Te3", "mean": -1.78, "tensor": [[-1.34, 0, -0.48], [0, -2.15, 0], [-1.04, 0, -1.85]]}], "infrared_active_frequencies_cm-1": [42, 52, 70, 92, 93, 116, 143, 161, 167, 172, 176, 197, 206, 216, 277], "permittivity_that_each_adds": [0.01, 0.0, 0.0, 0.04, 0.01, 0.03, 0.49, 0.11, 0.0, 0.12, 0.82, 0.31, 0.08, 0.01, 0.01], "other_optical_frequencies_cm-1": [41, 42, 53, 57, 65, 67, 77, 110, 116, 154, 165, 170, 177, 180, 210, 213, 269, 285], "highest_polar_longitudinal_frequency_cm-1": 277}, "measured": ["The measured highest Raman-active phonon that isn't an LO mode is 284 cm⁻¹, at room temperature, by Raman spectroscopy, on a single crystal (Hoang et al., Scientific Reports, 2021).", "A measured frequency includes anharmonicity, which a harmonic one leaves out, and a mode that the measurement doesn't see can lie higher.", "Measured: electronic permittivity 6.2.", "Measured: highest zone-centre phonon 284 cm⁻¹ (Raman scattering).", "Measured: highest zone-centre phonon 283.8 cm⁻¹ (monoclinic, angle-resolved polarized Raman).", "Measured: static permittivity 9.66 (monoclinic, in the basal plane).", "Measured: static permittivity 9.7 (along c).", "Measured: static permittivity 10.6 (in the basal plane)."], "structure": {"cell": {"a": 17.595, "b": 4.084, "c": 10.542, "beta": 105.27}, "sites": [["Ga", "4i", 0.0629, 0, 0.0825], ["Ga", "4i", 0.2604, 0, 0.6987], ["Ga", "4i", 0.3623, 0, 0.5829], ["Te", "4i", 0.0409, 0, 0.3254], ["Te", "4i", 0.3395, 0, 0.3248], ["Te", "4i", 0.345, 0, 0.9481]], "relaxed_in": "r²SCAN+rVV10", "starting_structure": "a measured one from the Crystallography Open Database"}, "ground_state": {"method": "r²SCAN+rVV10", "program": "dft", "energy_above_hull_meV_per_atom": 0, "magnetic_order": "none"}, "notes_on_the_results": {"notes": ["Light that passes straight through the layers has indices of 3.045 and 3.064, which differ by 0.019.", "Of the 2.06 that the ions add to the mean permittivity, 0.82 comes from the vibration at 176 cm⁻¹ (kinetic energy 64% Ga and 36% Te), 0.49 from that at 143 cm⁻¹ (51% Te and 49% Ga) and 0.31 from that at 197 cm⁻¹ (71% Ga and 29% Te). The polar vibrations' mean frequency, weighted by what each adds and taken over inverse squares, is 167 cm⁻¹. That leaves out those under 116 cm⁻¹, which together add only 0.07.", "The lowest optical vibration's kinetic energy is 64% Te and 36% Ga, and the highest one's 94% Ga.", "The structure's symmetry forbids piezoelectricity."]}, "run_times": {"this_property": ["r²SCAN+rVV10 finite-difference Γ-point phonons with their ground state (12 atoms, 60 k-points): 9.6 min on 16 vCPUs (Intel Xeon).", "r²SCAN DFPT permittivity and Born charges with their ground state (12 atoms, 60 k-points, 576-point k-mesh for the field's response in a reduced basis): 11 min on 16 vCPUs (Intel Xeon).", "Together these used 5.6 vCPU-hours."]}}